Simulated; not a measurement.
{"formula": "NaSnN", "space_group": "P6_3mc", "property": "Raman spectrum", "method": {"name": "harmonic modes at Γ, from force constants by displacements in r²SCAN+rVV10, and Born charges and Raman tensors by perturbation theory in r²SCAN, with Placzek's formula for a powder's areas at 532 nm and 300 K, off resonance", "program": "The DFT code, with our own scripts for the modes, their symmetries and their areas", "known_error": "In our tests on 40 insulators, half of 110 measured Raman lines were met within 1.4%, and nine in ten within 7%; the line of largest area was the one that is measured strongest in 8 of 10 crystals (whose spectra we took from memory), and no efficiency was set against a measured one."}, "notes": ["Strongest means of largest area. Widths aren't calculated, and a narrow line may stand taller.", "Only a few kinds of bond are examined in naming a mode's motion, so it may also stretch others.", "Polar modes are given at their transverse frequencies, with only the Raman area that is scattered within about 15 cm⁻¹ of those. Their longitudinal and oblique waves scatter at other frequencies, and are left out of the lines, the total and the shares.", "Stability away from Γ wasn't calculated.", "The values leave out spin–orbit coupling.", "The remaining notes are on the crystal's structure and ground state.", "One of its competing phases is an azide, and r²SCAN makes azides too stable beside N₂. So an azide can seem stable though the real one would release energy by giving off N₂.", "The gap in r²SCAN+rVV10 is typically 20 to 30% too narrow, by our tests."], "caution": "Some of these results are doubtful; see the notes after them.", "values": {"lines_allowed_by_symmetry": 7, "strongest_line_cm-1": 497, "strongest_line_percent_of_area": 49, "strongest_line_efficiency_1e-9_per_cm_per_sr": 600, "total_efficiency_1e-9_per_cm_per_sr": 1200, "lines": [{"frequency_cm-1": 40, "symmetry": "E2", "area_percent_of_strongest": null, "kinetic_energy_and_motion": "Sn 82%"}, {"frequency_cm-1": 132, "symmetry": "E2", "area_percent_of_strongest": 23, "kinetic_energy_and_motion": "Na 90%"}, {"frequency_cm-1": 137, "symmetry": "E1", "area_percent_of_strongest": 2, "kinetic_energy_and_motion": "Na 84%, Sn 16%"}, {"frequency_cm-1": 236, "symmetry": "A1", "area_percent_of_strongest": 17, "kinetic_energy_and_motion": "Na 85%"}, {"frequency_cm-1": 415, "symmetry": "E1", "area_percent_of_strongest": 5, "kinetic_energy_and_motion": "N 91%; stretches Sn–N"}, {"frequency_cm-1": 415, "symmetry": "E2", "area_percent_of_strongest": 58, "kinetic_energy_and_motion": "N 91%; stretches Sn–N"}, {"frequency_cm-1": 497, "symmetry": "A1", "area_percent_of_strongest": 100, "kinetic_energy_and_motion": "N 88%; stretches Sn–N"}], "optical_modes_by_where_symmetry_allows_them": {"Raman": "3E2", "Raman and infrared": "2A1 + 2E1", "neither Raman nor infrared": "3B1"}, "mean_electronic_permittivity": 7.35}, "structure": {"cell": {"a": 3.32, "c": 10.806}, "sites": [["Na", "2b", "1/3", "2/3", 0], ["Sn", "2a", 0, 0, 0.2443], ["N", "2b", "1/3", "2/3", 0.6456]], "relaxed_in": "r²SCAN+rVV10", "starting_structure": "a measured one from the Crystallography Open Database"}, "ground_state": {"method": "r²SCAN+rVV10", "program": "dft", "energy_above_hull_meV_per_atom": 0, "magnetic_order": "none"}, "notes_on_the_results": {"notes": ["Its lines under 50 cm⁻¹ aren't counted among the strongest, in the shares or in the efficiencies. They lie close to the laser's own line, and their areas go nearly as the inverse square of an unsure frequency. As calculated, and in percent of the strongest line above 50 cm⁻¹, the area is 34 at 40 cm⁻¹.", "In the vibration at 497 cm⁻¹, with the largest move of an atom taken as 0.1 Å, the first-order changes of length include +0.05 Å for Sn–N (2.19 Å long) and −0.06 Å for Na–N (2.48 Å long).", "With a least direct gap of only 1.78 eV in r²SCAN+rVV10, the Raman strengths are rough, and in our test a gap of 1.2 eV gave ZnO the wrong strongest line. They grow fast as a gap narrows, so any error in the gap shows in them, and a laser of 2.33 eV that is near the real gap, or above it, gives other strengths, by resonance."]}, "run_times": {"this_property": ["r²SCAN+rVV10 finite-difference Γ-point phonons with their ground state (6 atoms, 192 k-points): 18 s on 16 vCPUs (AMD EPYC).", "r²SCAN DFPT permittivity and Born charges with their ground state (6 atoms, 192 k-points, further k-points of its own for the field's response): 26 s on 4 vCPUs (AMD EPYC).", "r²SCAN DFPT Raman tensors and χ⁽²⁾ with their ground state (6 atoms, 147 k-points, 1,125-point k-mesh for the density and further k-points of its own for the field's response): 62 s on 16 vCPUs (AMD EPYC).", "Together these used 23 vCPU-minutes."]}}